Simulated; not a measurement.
{"formula": "Ba4BiSe2", "space_group": "I4_1/amd", "property": "magnetic ground state among collinear orders", "method": {"name": "r²SCAN+rVV10", "program": "dft", "known_error": "On metals with no moment on V to Ni or in an f shell in our tests, it told rightly whether a magnet has a net moment or is an antiferromagnet in 4 of 7, gave moments to 7 of 18 that have no magnetic order, and made weak magnets' moments several times too large. Its competing phases and elements may have used any of our builds. Put on one zero, their energies agreed within 0.13 meV per atom in nine of ten, but about one magnetic run in fifty ended in another state."}, "notes": ["The moments are spins alone, and a site's is that within a sphere whose radius is about 0.4 of its atom's shortest bond.", "The values with spin–orbit coupling rest on a further run, with no atom moved and the spins started along c. All the others leave it out.", "The polarisation is averaged over about 0.1 eV."], "caution": "Some of these results are doubtful; see the notes after them.", "structure": {"origin_choice": 2, "cell": {"a": 10.62, "c": 10.361}, "sites": [["Ba", "16h", 0, 0.0691, 0.1982], ["Bi", "4a", 0, 0.75, 0.125], ["Se", "8d", 0, 0, 0.5]], "relaxed_in": "r²SCAN+rVV10", "starting_structure": "a calculated one from the Alexandria database"}, "values": {"magnetic_order": "ferromagnetic", "kind_of_order_is_decided_in_this_method": true, "net_moment_μB_per_formula_unit": 0.91, "magnetisation_T": 0.036, "site_moments_μB": {"Ba": 0.05}, "spin_polarisation_at_fermi_level_percent": 61, "with_spin_orbit": {"net_spin_moment_μB_per_formula_unit": 0.94}, "without_it_on_the_same_k_points": {"net_spin_moment_μB_per_formula_unit": 0.94}, "list_of_orders": [{"order": "parallel spins", "energy_meV_per_magnetic_atom": 0}, {"order": "no moments", "energy_meV_per_magnetic_atom": 7.6}]}, "ground_state": {"method": "r²SCAN+rVV10", "program": "dft", "energy_above_hull_meV_per_atom": 104}, "notes_on_the_results": {"notes": ["By their coarse meshes of k-points, the list's energies can be several meV off.", "DFT often gives a metal weak moments that the real one lacks, so this one's may not be real.", "This is the lowest state found from seven collinear starts. The list's distances and energies, per Ba or Bi atom, are from rougher runs with fewer k-points, on the structure relaxed from parallel spins. With the two compared states relaxed and with the full k-points, the best other state lies 7.4 meV per Ba or Bi atom higher. Most of the moment lies outside the spheres of the atoms that count as magnetic, so these energies aren't couplings between those atoms' spins.", "It isn't a half-metal: the minority spin has a gap of 1.51 eV, but the Fermi level lies 0.25 eV above it."]}}